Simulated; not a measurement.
{"formula": "NBrCl", "space_group": "P-1", "property": "effective masses", "method": {"name": "r²SCAN+rVV10 without spin–orbit coupling or phonons, as the bare bands' conductivity masses, averaged over each edge's carriers at 300 K", "program": "The DFT code and BoltzTraP2 26.3.1", "known_error": "In our tests against HSE06 with spin–orbit coupling, r²SCAN's mean masses were 8% off for the electrons of 12 semiconductors and 13% off for the holes of nine, which were mostly too light."}, "notes": ["A carrier's mass is the harmonic mean over directions.", "The distance to the next band is the least at one k-point, among the states within 0.1 eV of the edge.", "Coordinates of k are in the reciprocal axes of the conventional cell.", "The remaining notes are on the crystal's structure and ground state.", "The gap of a halide in r²SCAN+rVV10 is typically 25 to 35% too narrow, by our tests."], "structure": {"cell": {"a": 3.898, "b": 6.469, "c": 6.811, "alpha": 67.94, "beta": 82.74, "gamma": 89.21}, "sites": [["N", "2i", 0.1086, 0.5134, 0.4367], ["Br", "1a", 0, 0, 0], ["Br", "1f", 0.5, 0, 0.5], ["Cl", "2i", 0.2566, 0.7469, 0.8471]], "relaxed_in": "r²SCAN+rVV10", "starting_structure": "a calculated one from the Alexandria database"}, "values": {"electron_mass_mₑ": 1.5, "electron_masses_by_direction_mₑ": {"at 10° from [11−1]": 0.65, "at 23° from [1−10]": 2.7, "at 15° from [101]": 27}, "electron_density_of_states_mass_mₑ": 4.8, "effective_density_of_conduction_states_at_300_K_per_cm3": 2.6e+20, "conduction_bottom_at": "near k = (0.12, −0.33, 0.28)", "distance_to_the_next_conduction_band_eV": 0.33, "hole_mass_mₑ": 1.8, "hole_masses_by_direction_mₑ": {"at 24° from [10−1]": 0.89, "at 7° from [101]": 2.2, "at 3° from the normal to the ac plane": 11}, "hole_density_of_states_mass_mₑ": 2.4, "effective_density_of_valence_states_at_300_K_per_cm3": 9.6e+19, "valence_top_at": "Γ", "distance_to_the_next_valence_band_eV": 0.77}, "ground_state": {"method": "r²SCAN+rVV10", "program": "dft", "energy_above_hull_meV_per_atom": 14, "magnetic_order": "none"}, "notes_on_the_results": {"notes": ["The conduction band comes within 0.02 eV of its bottom at the zone-boundary point k = (0, 0.5, 0) too.", "The remaining notes are on the crystal's structure and ground state.", "The crystal's relaxation began in space group P1 with 6 atoms in the primitive cell, and ended within 0.03 Å of the higher symmetry of space group P-1."]}, "run_times": {"this_property": ["r²SCAN+rVV10 single point with band energies, 5 runs (6 atoms, 54 k-points): from 7 s (bands at 182 k-points) to 16 s (bands at 320 k-points) on 16 vCPUs (Intel Xeon), summing to 52 s.", "r²SCAN+rVV10 single point with band energies (6 atoms, 54 k-points, bands at 1 k-point): 6 s on 4 vCPUs (Intel Xeon).", "BoltzTraP2, band interpolation and Boltzmann transport (6 atoms, 3 bands, 713 irreducible k-points): 12 s on 4 vCPUs (AMD EPYC).", "Together these used 15 vCPU-minutes."]}}